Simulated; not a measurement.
{"formula": "Y3CoAg", "space_group": "P-1", "property": "magnetic moments under pressure", "method": {"name": "r²SCAN, from cells of slightly less and more volume with the shape and atoms relaxed, at 0 K", "program": "dft", "known_error": "In our tests of r²SCAN on three strongly magnetic metals, the net moment's fall with pressure was within 12% of the measured one in two of them, but three times too small in YFe₂, and in 29 crystals whose d ln m/d ln V was 1 or more, another meta-GGA found no magnetic order in half, and typically differed by a factor of two in the rest."}, "notes": ["The remaining notes are on the crystal's structure and ground state.", "r²SCAN puts the magnetic metals Cr, Fe and Co too low in energy beside many of their compounds, so one that has been made can seem unstable, most of all where that element is among its competing phases.", "r²SCAN can give a metal moments that are too large, or that the real one lacks, and can choose the wrong order."], "caution": "The crystal's structure or ground state is in some doubt; see the notes after the results.", "values": {"log_moment_slope_with_log_volume": 1.56, "hydrostatic_bulk_modulus_GPa": 53.7}, "structure": {"cell": {"a": 5.649, "b": 6.306, "c": 8, "alpha": 73.28, "beta": 82.89, "gamma": 65.66}, "sites": [["Y", "2i", 0.0316, 0.1671, 0.1334], ["Y", "2i", 0.3761, 0.4698, 0.2237], ["Y", "2i", 0.3162, 0.1993, 0.6737], ["Co", "2i", 0.459, 0.8474, 0.9856], ["Ag", "2i", 0.1754, 0.7648, 0.5029]], "relaxed_in": "r²SCAN", "starting_structure": "a calculated one from the Alexandria database"}, "ground_state": {"method": "r²SCAN", "program": "dft", "energy_above_hull_meV_per_atom": 64, "magnetic_order": "antiferromagnetic"}, "notes_on_the_results": {"notes": ["With 2% less and more volume (steps of 0.02 in ln V), and the shape and atoms relaxed, in the same magnetic order, the pressure changes by +1.11 and −1.04 GPa, which is a bulk modulus of 53.7 GPa. Each 1% of volume changes a by 0.47%, b by 0.29% and c by 0.20%, and the angles too.", "The integral of the spin density's size, which is 0.49 μB per atom, changes by −3.34% when squeezed and by +2.91% when stretched, so d ln m/d ln V is 1.56.", "The remaining notes are on the crystal's structure and ground state.", "The crystal's relaxation moved far from the starting structure."]}, "run_times": {"this_property": ["r²SCAN relaxation in a fixed cell, 11 runs (20 atoms, 200 k-points, spin-polarised): from 1.7 min (2 steps) to 6.5 min (4 steps) on 16 vCPUs, summing to 42 min."]}}